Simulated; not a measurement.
{"formula": "Zr6Ge2B", "space_group": "P-62m", "property": "optical response and colour of a metal", "method": {"name": "r²SCAN", "program": "dft", "known_error": "In our tests on 21 metals, its reflectance near 633 nm missed the measured one by 4 percentage points in the median, but by 19 to 28 in copper, TiN and AuAl₂, and in an earlier test by 38 in VN."}, "notes": ["The spectrum is that of independent particles, without local fields or spin–orbit coupling. The free electrons' damping isn't calculated, but taken as 0.1 eV. The transitions between bands are smeared by 0.1 eV, and their lifetimes, which would smooth peaks and dips, are left out.", "A reflectance is a flat surface's at normal incidence, and the colour is that of its mirror reflection in daylight. They and ε are means over polarisations. The film is free-standing and has that mean ε, and the sunlight is AM1.5G. The sphere is far smaller than the wavelength, and a value for a range is a mean over photon energy. The dip is the lowest clear local minimum from 390 to 750 nm, and its place is only rough.", "The lowest plasmon is taken as the first energy at which ε₁ rises through zero with an ε₂ under 2, or under 5 if that zero is sharp. The strongest peak of energy loss can lie far higher. Over 8 eV ε₁ often grazes zero, so the plasmon can be many eV wide, and another zero could have counted. Its energy hasn't been tested against measurement."], "values": {"unscreened_plasma_energy_of_free_electrons_eV": 2.82, "least_unscreened_plasma_energy_over_polarisations_eV": 2.01, "polarisation_of_plasmon_and_onset": "along c", "lowest_plasmon_eV": 17.44, "interband_onset_eV": null, "reflectance_percent": {"450 nm": 36, "550 nm": 53, "633 nm": 60, "650 nm": 60}, "permittivity_at_633_nm": {"ε1": -3.6, "ε2": 26}, "dip_in_reflectance": {"wavelength_nm": 450, "reflectance_percent": 36}, "interband_ε2": {"0.5 eV": 47, "0.75 eV": 26, "1 eV": 21, "1.25 eV": 24, "1.5 eV": 30, "2 eV": 24, "3 eV": 13, "5 eV": 10}, "plasmonic_quality_−ε1/ε2_at_633_nm": 0.14, "colour_CIELAB": {"L*": 78, "a*": 1, "b*": 17, "C*": 17}, "sunlight_absorbed_by_an_opaque_piece_percent": 47, "daylight_through_a_10_nm_film_percent": 27, "width_of_hyperbolic_range_eV": 0.0, "absorption_of_a_small_sphere_in_water_um2_per_um3": {"400 to 700 nm": 15, "700 to 1350 nm": 3.7}, "mean_interband_ε2_from_800_to_2500_nm": 27}, "structure": {"cell": {"a": 7.384, "c": 3.638}, "sites": [["Zr", "3f", 0.2382, 0, 0], ["Zr", "3g", 0.5956, 0, 0.5], ["Ge", "2c", "1/3", "2/3", 0], ["B", "1b", 0, 0, 0.5]], "relaxed_in": "r²SCAN", "starting_structure": "a guess, made by putting other elements into another crystal's structure, and relaxing or resizing it with learned potentials"}, "ground_state": {"method": "r²SCAN", "program": "dft", "energy_above_hull_meV_per_atom": 39, "magnetic_order": "none"}, "notes_on_the_results": {"notes": ["The free electrons' plasma energy is 2.82 eV (2.0 across c and 4.0 along c). The plasmon is given for light polarised along c, where the crystal conducts best. That polarisation's ε₁ first rises through zero at 0.86 eV, but with an ε₂ of 9.8 that is too damped to count as a plasmon. The lowest zero that is sharp, or has little loss, is the plasmon at 17.44 eV.", "Up to 8 eV, the mean ε₂ of the transitions between bands has local peaks of 32 at 1.7 eV and 20 at 3.3 eV. For light polarised along c, the ε₂ of the transitions between bands is already over 1 at 0.3 eV, the lowest energy that is looked at, so no onset is given. A clear window, in which it stays under 1 just above the plasmon, is looked for only where the plasmon lies under 5 eV.", "Between 0.5 and 5 eV, a small sphere of it in water absorbs with its most prominent peak at 2.52 eV, where its cross-section for each volume is 22 μm² per μm³ and ε is −0.14 + 11i for the polarisation that absorbs most. By 5 eV that cross-section has risen further, to 48. The sphere's plasmon needs ε₁ near −3.5 and a small ε₂.", "From 3.40 eV to 3.99 eV, ε₁ is negative for one polarisation and positive for another, and that is the widest of several such stretches. But to count as hyperbolic it has to be larger in size than ε₂ in both, and no such range is 0.05 eV wide. Within that stretch it comes nearest at 3.50 eV, where ε is −2.1 + 18i across c and 1.6 + 13i along c."]}, "run_times": {"this_property": ["r²SCAN single point with independent-particle optics (9 atoms, 432 k-points, 134 bands, k·p interpolation between the k-points): 74 s on 4 vCPUs (AMD EPYC)."]}}